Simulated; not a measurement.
{"formula": "AgInGeTe4", "space_group": "I-4", "property": "piezoelectric response", "method": {"name": "r²SCAN+rVV10, from the Berry phases and stresses of strained cells, the Born charges and the vibrations at Γ, at 0 K, with the response to a field in r²SCAN", "program": "dft", "known_error": "In our tests of r²SCAN on three crystals like wurtzite, d₃₃ was 2 to 20% from the measured one, and a soft crystal's coefficients, or those whose electrons' and atoms' parts largely cancel, can be much further off."}, "notes": ["The coefficients are the independent ones of one domain, in Voigt's notation, with x along a and y in the plane of a and b. e is for a held strain, and d for a free crystal. Both change sign in the inverted crystal.", "The values leave out spin–orbit coupling.", "The remaining notes are on the crystal's structure and ground state.", "r²SCAN+rVV10 puts Cu's and Ag's filled d levels too high, so such a compound's gap is typically 0.6 to 1.1 eV too narrow, and can close.", "With spin–orbit coupling a gap in r²SCAN+rVV10 is usually too narrow, so it needn't be nearer the real one than the gap without."], "caution": "Some of these results are doubtful; see the notes after them.", "values": {"largest_longitudinal_e_C_per_m2": 0.16, "largest_longitudinal_d_pC_per_N": 4.3, "largest_shear_d_pC_per_N": 8.5, "size_of_hydrostatic_d_pC_per_N": 0.0, "largest_longitudinal_g_mV_m_per_N": 35.1, "largest_thickness_coupling_k2_percent": 0.4, "largest_shear_thickness_coupling_k2_percent": 0.9, "largest_clamped_film_e31f_C_per_m2": 0.17, "largest_harvesting_figure_GPa": 0.26, "e_C_per_m2": {"e14": 0.09, "e15": 0.13, "e31": 0.09, "e36": 0.05}, "d_pC_per_N": {"d14": 4.1, "d15": 5.8, "d31": 4.1, "d36": 1.6}, "elastic_constants_GPa": {"C11": 47.2, "C12": 26.5, "C13": 25.3, "C33": 45.0, "C44": 22.0, "C66": 26.7, "C16": 1.1}}, "structure": {"cell": {"a": 6.145, "c": 11.901}, "sites": [["Ag", "2a", 0, 0, 0], ["In", "2c", 0, 0.5, 0.25], ["Ge", "2b", 0, 0, 0.5], ["Te", "8g", 0.2054, 0.2677, 0.6329]], "relaxed_in": "r²SCAN+rVV10", "starting_structure": "a guess, made by putting other elements into another crystal's structure, and relaxing or resizing it with learned potentials"}, "ground_state": {"method": "r²SCAN+rVV10", "program": "dft", "energy_above_hull_meV_per_atom": 0, "magnetic_order": "none"}, "notes_on_the_results": {"notes": ["The longitudinal e is largest in size along (x, y, z) = (−0.24, 0.78, 0.58), at −0.16 C/m². Of that, +0.15 comes from the electrons with the atoms held, and −0.31 from the atoms' shifts.", "A plate's most nearly longitudinal thickness vibration has a coupling k² of up to 0.4%, with the plate's normal along (x, y, z) = (−0.18, 0.82, 0.55). Along it, the static permittivity with the cell held is 13.6, and the stiffness against stretching is 58 GPa. A shear thickness vibration's k² is up to 0.9%, with the normal along (x, y, z) = (−0.30, 0.95, 0.00). Its motion is along (x, y, z) = (0.00, 0.00, 1.00), with an e of 0.16 C/m² in size and a stiffness at zero field of 22.0 GPa. The static permittivity along that normal is 13.3.", "In a film that its substrate holds in the plane, the transverse coefficient e₃₁,f, which is the charge on its faces for a stretch in the plane, is up to 0.17 C/m² in size, with the film's normal along (x, y, z) = (0.28, 0.91, 0.29). With that normal, e₃₁,f is +0.17 C/m² for a stretch along (x, y, z) = (0.64, −0.41, 0.65), against −0.08 for one across that. Of the +0.17, −0.05 comes from the electrons with the atoms held, and +0.22 from the atoms' shifts, to which the vibration at 117 cm⁻¹ (49% Ag and 48% Te, by kinetic energy) gives +0.15. The harvesting figure e₃₁,f²/ε is up to 0.26 GPa, with the normal along (x, y, z) = (0.29, 0.92, 0.28), where the film's relative permittivity is 13.4.", "In size, the largest longitudinal d is 4.3 pC/N, along (x, y, z) = (−0.19, 0.80, 0.58). The largest voltage coefficient g of a plate with electrodes on its faces, which is d over the free crystal's permittivity, both along its normal, is 35.1 mV m/N, along (x, y, z) = (−0.19, 0.80, 0.57). The largest shear coefficient of any cut is 8.5 pC/N in size, with the field along c, and the shear in the plane normal to the field. The crystal isn't polar, so an equal pressure on all sides gives no polarisation.", "A run warned that its k-mesh is coarse for the Berry phase, since the states at two neighbouring points overlap by only 0.79. So e and the figures that follow from it may be off, by an amount that we haven't tested."]}, "run_times": {"this_property": ["r²SCAN+rVV10 finite-difference Γ-point phonons with their ground state (7 atoms, 5×5×5 k-mesh): 58 s on 16 vCPUs (AMD EPYC).", "r²SCAN DFPT permittivity and Born charges with their ground state (7 atoms, 5×5×5 k-mesh, 7×7×7 k-mesh for the density and further k-points of its own for the field's response): 69 s on 16 vCPUs (AMD EPYC).", "r²SCAN+rVV10 single point with Berry-phase polarisation, 3 runs (7 atoms, 6×6×6 k-mesh): 19 to 31 s each on 4 vCPUs (AMD EPYC), summing to 79 s.", "r²SCAN+rVV10 single point with Berry-phase polarisation, 2 runs (7 atoms, 6×6×6 k-mesh): 16 to 17 s each on 16 vCPUs (AMD EPYC).", "Together these used 48 vCPU-minutes."]}}